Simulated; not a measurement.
{"fragment": "BHN(C(CH3)(NCH3))(CH3)", "formula": "BC4H10N2", "face": "Ru(10-15)", "about": "Part of a network of reactions for the thermal atomic layer deposition of Ru on itself. The slab was cut from the crystal at rev-vdW-DF2's lattice (a = 2.711, c = 4.276 Å), and is 7.2 Å thick, with its lowest 50% of atoms held. It has narrow (0001) terraces, between steps of both close-packed sorts. In rev-vdW-DF2's tests of this slab with Cl, CO and an adatom, a finer k-mesh than the energies' moved an energy of adsorption by up to 0.01 eV (0.6%), a wider cell (where the site was the same) by 0.01 eV (0.6%), and more held layers by 0.13 eV (7.0%), where the percentages are of those energies' mean size.", "method": "Plane-wave PAW DFT. rev-vdW-DF2 made the structures and vibrations, from starts that learned potentials proposed, and r²SCAN+rVV10, optB88-vdW and RPBE are single points on those structures. optB88-vdW is close kin to rev-vdW-DF2, so their agreement shows little, and RPBE has no dispersion, so it binds large fragments too weakly. A star marks what is adsorbed. Each fragment is alone in its cell on a clean face, where a film that grows is crowded and rough. Energies are electronic, with no zero-point energy unless they say so. The slab is Ru80, with its lowest 40 atoms held, in a cell of 1.35 nm² by 25 Å, with a dipole correction. Its k-mesh is 2×2 shifted for structures and 3×3 for energies, which are extrapolated from a Gaussian smearing of 0.2 eV. Each energy had a search for lower electronic states. rev-vdW-DF2's also tested for a magnet, and the other methods have spin only where it found one. Free molecules and solids were relaxed in rev-vdW-DF2 too, in cells and meshes of their own, and each method has one cutoff for them and the slab. Atoms count as bonded within 1.22 times the sum of their covalent radii plus 0.1 Å, and hollows of different stacking aren't told apart. Wavenumbers are with the slab held still, so by the reduced mass the stretch of a bond to one of its atoms is too low, by up to about half where that atom is much the lighter.", "search": "The learned potential PET-MAD relaxed 112 starts, which were made by docking it at random sites. It then tried 96 changes to the lowest. Another learned potential relaxed 144 more starts. DFT relaxed 5 of the proposed structures.", "known_errors": ["Against 9 binding energies of H, O and small molecules on Ru, Rh and Ir, derived from measurements, the mean absolute error was 0.33 eV (29% of the mean size) in rev-vdW-DF2, 0.49 (43%) in r²SCAN+rVV10, 0.33 (29%) in optB88-vdW and 0.29 (25%) in RPBE. In rev-vdW-DF2, all of them were too strong. RPBE's error is mostly that of NH₃ and two alkanes, which it binds too weakly or not at all. In rev-vdW-DF2, 7 differences between them of over 0.2 eV (0.61 on average) were 25% off, and 100% had the right sign. So rev-vdW-DF2 missed our pass mark (0.2 eV and 25%, with differences under 50% off and 85% right in sign). Trends between faces are barely tested. No measured case had a halogen, a precursor or a large ligand, or was on Mo or a compound.", "A random 75 early fragments were searched again, about three times as hard and from another seed. In rev-vdW-DF2 that found a state over 0.1 eV lower (3% of a mean formation energy) in 6 of them, by at most 0.8 eV. The larger ones among them had had about 50 to 65 starts on PET-MAD, where later ones have 112."], "first_starts_that_became_something_else_on_PET-MAD": {"BN(C(CH3)(NCH3))(CH3)* + H*": 14, "cyclo[BH2CH2NC(CH3)N(CH3)]*": 1}, "formation_energy_eV": {"reaction": "BH3(g) + 2 NH3(g) + 4 CH4(g) → BHN(C(CH3)(NCH3))(CH3)* + 7.5 H2(g)", "rev-vdW-DF2": -0.17, "r²SCAN+rVV10": 0.05, "optB88-vdW": -0.02, "RPBE": 2.27, "range": "2.44 eV, 389% of their mean size (0.22 eV without RPBE)", "signs": "differ"}, "in_rev-vdW-DF2": {"bonded": "B to 4 Ru; H to 2 Ru; N to 1 Ru", "bonds_to_the_slab_Å": {"B1–Ru(s)": [2.21, 2.26, 2.33, 2.37], "H2–Ru(s)": [1.81, 1.88], "N13–Ru(s)": [2.06]}, "own_bonds_Å": {"B1–N3": 1.51, "N3–C4": 1.46, "N3–C8": 1.35, "C8–C9": 1.5, "C8–N13": 1.33, "N13–C14": 1.47}, "bader_charge_e": -0.2, "bader_charges_e": {"B1": 0.69, "N3": -1.41, "C4": 0.32, "C8": 1.01, "C9": 0.02, "N13": -1.09, "C14": 0.32}, "work_function_eV": {"clean": 4.87, "with_it": 3.84}, "d_band_centre_of_the_bonded_atoms_when_clean_eV": -1.42, "largest_move_of_a_slab_atom_Å": 0.07, "wavenumbers_cm-1": "39 60 89 107 117 143 159 206 220 231 265 325 371 395 473 543 569 579 679 770 818 906 985 1006 1035 1073 1090 1116 1144 1197 1352 1360 1375 1386 1409 1412 1429 1431 1441 1454 1459 1499 2889 2913 2946 2957 2978 3004 3025 3029 3060", "poses_and_their_eV_above_it_on_the_structures_mesh": [["B to 4 Ru; H to 2 Ru; N to 1 Ru", 0.0], ["B to 3 Ru; H to 1 Ru; N to 1 Ru; C to 1 Ru; N to 2 Ru", 0.0], ["B to 4 Ru; H to 1 Ru; N to 1 Ru; C to 1 Ru; N to 2 Ru", 0.12], ["B to 5 Ru; H to 2 Ru; N to 1 Ru; C to 1 Ru; N to 2 Ru", 0.15], ["B to 5 Ru; H to 2 Ru; N to 1 Ru (×2)", 0.34]], "structure_Å": "B1 0.00 0.00 0.32; H2 -0.18 1.52 0.29; N3 -0.38 -0.25 1.76; C4 -1.55 0.37 2.39; H5 -1.91 1.17 1.73; H6 -1.29 0.81 3.36; H7 -2.37 -0.36 2.51; C8 0.45 -1.02 2.49; C9 0.08 -1.41 3.89; H10 0.51 -2.38 4.15; H11 0.45 -0.67 4.62; H12 -1.01 -1.47 4.00; N13 1.59 -1.42 1.93; C14 2.57 -2.13 2.75; H15 2.71 -1.65 3.73; H16 2.29 -3.19 2.91; H17 3.53 -2.12 2.22; Ru(s) -0.68 1.36 -1.44; Ru(s) -0.37 -1.34 -1.47; Ru(s) 1.65 1.64 -0.13; Ru(s) 1.87 -1.09 -0.08"}, "run_times": ["a search for a fragment's poses with the learned potential PET-MAD (97 atoms): 924 s on 16 vCPUs (AMD EPYC).", "relaxations with a learned potential, and not DFT (97 atoms): 23 s on one shared H100.", "rev-vdW-DF2 relaxation of a slab, 6 runs (80 to 97 atoms): 45 to 1,119 s each on 16 vCPUs (AMD EPYC, Intel Xeon).", "rev-vdW-DF2 single point on a slab, with a search for lower electronic states, 4 runs (80 to 97 atoms): 31 to 1,028 s each on 16 vCPUs (AMD EPYC, Intel Xeon).", "r²SCAN+rVV10 single point on a slab, with a search for lower electronic states, 2 runs (80 to 97 atoms): 170 to 604 s each on 16 vCPUs (AMD EPYC, Intel Xeon).", "optB88-vdW single point on a slab, with a search for lower electronic states, 2 runs (80 to 97 atoms): 45 to 75 s each on 16 vCPUs (AMD EPYC).", "RPBE single point on a slab, with a search for lower electronic states, 2 runs (80 to 97 atoms): 39 to 59 s each on 16 vCPUs (AMD EPYC).", "rev-vdW-DF2 force constants of an adsorbate by finite differences in the DFT code, 3 runs (97 atoms): 825 to 1,371 s each on 16 vCPUs (Intel Xeon)."]}